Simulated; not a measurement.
{"material": "TaS₂ on InAs(001)", "family": "metallic compounds on III–V and II–VI semiconductors", "design": {"semiconductor": "InAs", "face": "(001)", "contact": "TaS2"}, "name": "TaS₂ on InAs(001)", "semiconductor": "InAs", "semiconductor_face": "(001)", "contact": "TaS2", "contact_structure": "relaxed from COD 9007815", "contact_space_group": "P6_3/mmc", "spin": "none, so any magnetic order is left out", "terminating_element": null, "segregated_element": null, "method": "Periodic cells of alternating semiconductor and contact, each with two interfaces and its own orientation of the contact, which takes the strain. The learned potential PET-MAD chose each cell's endings and arrangement. Our DFT code then relaxed all but the semiconductor's middle in r²SCAN (PAW, 480 eV). A barrier joins r²SCAN's Fermi level to the bulk's HSE06 band edges through the electrostatic potential in that middle, with spin–orbit coupling in the valence edge. It and the interface energy are means of the cell's two interfaces. The interface energy is against the bulk semiconductor and the strained contact, whose strain energy is the learned potential's, at the chemical potentials given, which are in the middle of any range that is left free, and against the pure element for any added atoms. That with no reservoir has each cell at the potentials that favour it least, of those that the two crystals allow. A relaxation has settled once its forces are under 0.12 eV/Å and the next step promises under 0.03 eV, or once they are under 0.35 eV/Å and two steps have gained under 0.03 eV.", "check_against_measurements": {"summary": "This method failed its comparison with measurements on such contacts. Against 47 published barriers of cleanly laid contacts on III–V crystals, nearly all pure metals and two on an antimony-covered face, it was 0.30 eV off (root mean square), and 0.19 eV too low on average. The difference between two contacts on one crystal was 0.22 eV off, which is worse than the 0.17 eV of predicting none, though the difference between two semiconductors under one metal did beat that. These compounds, the ordered alloys and interface energies are unchecked. So these values are this method's, and aren't known to be a real contact's.", "properties": {}}, "notes": ["arsenic's chemical potential is against its layers as r²SCAN relaxed them, which lie much further apart than in grey arsenic", "every interface is clean and at 0 K; the search lets the outer 3 to 4 Å of each crystal mix, which for a reactive metal can take up most or all of the contact, as that may be only 11 Å thick", "the search is short and can miss the lowest arrangement, and the barriers have no image lowering or band bending", "the k-mesh is shifted to leave out the zone's centre, so states at a band's very edge aren't sampled; a negative barrier means that the Fermi level lies in the band, and its size is rough", "VASP supplied the band edges' small steps from the k-mesh to the true extrema, and the spin–orbit shift"], "caution": "Some of these results are doubtful; see the notes after them.", "electron_barrier_eV": -0.29, "hole_barrier_eV": 0.54, "hse06_band_gap_eV": 0.25, "interface_energy_J_per_m2": 0.17, "interface_energy_with_no_reservoir_J_per_m2": 0.33, "values_are": "means over the cells", "cells_without_a_result": 0, "barrier_standard_error_eV": 0.1, "barrier_standard_error_is": "from the 0.14 eV by which such a contact's cells usually scatter", "chemical_potentials_against_the_elements_eV": {"In": -0.39, "As": -0.39, "Ta": -1.79, "S": -0.89}, "cells": [{"contact_face": "(0001)", "contact_strains_percent": [1.8, -4.9], "area_angstrom2": 111.9, "formula": "As42In48S72Ta36", "electron_barrier_eV": -0.3, "hole_barrier_eV": 0.55, "interface_energy_J_per_m2": 0.18, "rough_electron_barriers_at_the_semiconductors_upper_and_lower_faces_from_the_field_in_its_middle_eV": [-0.11, -0.5], "k_mesh": [4, 2, 1], "largest_force_eV_per_angstrom": 0.105, "relaxation_settled": true, "thickest_mixed_layer_angstrom": 0.0, "contact_atoms": 108, "contact_atoms_over_3.6_angstrom_from_the_semiconductors": 89, "structure_from_the_learned_potential": {"lattice_angstrom": [[4.319, 8.638, 0.0], [-8.638, 8.638, 0.0], [3.029, -3.534, 41.765]], "species": ["Ta", "Ta", "Ta", "Ta", "Ta", "Ta", "Ta", "Ta", "Ta", "Ta", "Ta", "Ta", "S", "S", "S", "S", "S", "S", "S", "S", "S", "S", "S", "S", "In", "In", "In", "In", "In", "In", "As", "As", "As", "As", "As", "As", "In", "In", "In", "In", "In", "In", "As", "As", "As", "As", "As", "As", "In", "In", "In", "In", "In", "In", "As", "As", "As", "As", "As", "As", "In", "In", "In", "In", "In", "In", "As", "As", "As", "As", "As", "As", "In", "In", "In", "In", "In", "In", "As", "As", "As", "As", "As", "As", "In", "In", "In", "In", "In", "In", "As", "As", "As", "As", "As", "As", "In", "In", "In", "In", "In", "In", "As", "As", "As", "As", "As", "As", "In", "In", "In", "In", "In", "In", "S", "S", "S", "S", "S", "S", "S", "S", "S", "S", "S", "S", "Ta", "Ta", "Ta", "Ta", "Ta", "Ta", "Ta", "Ta", "Ta", "Ta", "Ta", "Ta", "S", "S", "S", "S", "S", "S", "S", "S", "S", "S", "S", "S", "S", "S", "S", "S", "S", "S", "S", "S", "S", "S", "S", "S", "Ta", "Ta", "Ta", "Ta", "Ta", "Ta", "Ta", "Ta", "Ta", "Ta", "Ta", "Ta", "S", "S", "S", "S", "S", "S", "S", "S", "S", "S", "S", "S", "S", "S", "S", "S", "S", "S", "S", "S", "S", "S", "S", "S"], "cartesian_positions_angstrom": [[-6.337, 10.942, -15.285], [0.14, 10.978, -15.245], [-2.722, 5.17, -15.236], [-0.928, 2.35, -15.238], [-4.883, 13.804, -15.247], [-1.656, 13.802, -15.235], [1.949, 8.068, -15.199], [0.504, 5.173, -15.239], [-3.124, 10.98, -15.223], [-1.271, 8.081, -15.172], [-4.545, 8.075, -15.161], [-7.776, 8.072, -15.169], [-2.843, 7.068, -13.652], [-6.473, 12.835, -13.696], [-1.46, 10.033, -13.667], [1.807, 10.025, -13.671], [-6.135, 7.051, -13.637], [-1.071, 4.226, -13.659], [0.008, 12.858, -13.651], [-3.246, 12.862, -13.657], [-7.921, 10.015, -13.633], [-5.06, 15.683, -13.624], [-4.705, 10.013, -13.608], [0.415, 7.05, -13.585], [-6.412, 10.736, -11.618], [2.073, 6.573, -11.542], [1.412, 10.766, -11.216], [-1.37, 10.736, -11.178], [-5.738, 6.478, -11.175], [-2.954, 6.484, -11.149], [-6.48, 12.95, -10.114], [-2.138, 4.294, -9.957], [-2.174, 12.93, -9.959], [-6.465, 8.692, -9.939], [2.163, 8.602, -9.897], [-2.165, 8.62, -9.85], [0.029, 4.28, -8.46], [-4.346, 12.974, -8.464], [-4.317, 4.305, -8.37], [-8.618, 8.63, -8.401], [-0.003, 8.536, -8.334], [-4.327, 8.73, -8.341], [0.004, 2.154, -6.899], [0.01, 6.381, -6.864], [0.005, 10.756, -6.88], [-4.324, 6.504, -6.889], [-4.328, 10.878, -6.862], [-4.318, 15.104, -6.904], [-6.478, 6.478, -5.344], [-6.478, 10.797, -5.344], [2.16, 6.478, -5.344], [-2.16, 2.16, -5.344], [-2.16, 6.478, -5.344], [-2.16, 10.797, -5.344], [-6.478, 8.638, -3.818], [-6.478, 12.957, -3.818], [2.16, 8.638, -3.818], [-2.16, 4.319, -3.818], [-2.16, 8.638, -3.818], [-2.16, 12.957, -3.818], [0.0, 12.957, -2.29], [-4.319, 8.638, -2.29], [-4.319, 12.957, -2.29], [-4.319, 17.276, -2.29], [0.0, 4.319, -2.29], [0.0, 8.638, -2.29], [-4.319, 6.478, -0.764], [-4.319, 10.797, -0.764], [-4.319, 15.116, -0.764], [0.0, 2.16, -0.764], [0.0, 6.478, -0.764], [0.0, 10.797, -0.764], [-2.16, 2.16, 0.764], [-2.16, 6.478, 0.764], [-2.16, 10.797, 0.764], [-2.16, 15.116, 0.764], [-6.478, 10.797, 0.764], [2.16, 6.478, 0.764], [-2.16, 4.319, 2.29], [-2.16, 8.638, 2.29], [-2.16, 12.957, 2.29], [-6.478, 8.638, 2.29], [-6.478, 12.957, 2.29], [2.16, 8.638, 2.29], [-4.319, 17.276, 3.818], [0.0, 4.319, 3.818], [0.0, 8.638, 3.818], [0.0, 12.957, 3.818], [-4.319, 8.638, 3.818], [-4.319, 12.957, 3.818], [0.0, 2.16, 5.344], [0.0, 6.478, 5.344], [0.0, 10.797, 5.344], [-4.319, 6.478, 5.344], [-4.319, 10.797, 5.344], [-4.319, 15.116, 5.344], [-2.158, 15.13, 6.883], [-6.478, 10.762, 6.862], [2.15, 6.48, 6.868], [2.158, 10.804, 6.855], [-2.152, 6.475, 6.864], [-2.161, 10.859, 6.858], [-2.161, 8.64, 8.369], [2.159, 8.616, 8.411], [2.162, 4.327, 8.397], [-2.17, 4.348, 8.425], [-6.485, 8.603, 8.466], [-2.16, 13.018, 8.466], [-0.019, 9.387, 9.649], [0.008, 3.574, 9.666], [-4.283, 9.398, 9.708], [-4.342, 12.21, 9.738], [0.006, 12.202, 9.77], [-0.031, 0.765, 9.776], [-4.901, 6.4, 12.182], [-3.81, 15.052, 12.182], [-2.018, 12.165, 12.186], [3.072, 9.282, 12.2], [-1.656, 6.413, 12.198], [-3.114, 3.556, 12.199], [1.591, 6.422, 12.201], [-6.713, 9.312, 12.207], [-0.211, 9.247, 12.21], [-3.504, 9.258, 12.216], [-5.245, 12.203, 12.228], [0.139, 3.589, 12.25], [-1.883, 10.273, 13.74], [1.369, 10.28, 13.741], [-6.55, 7.381, 13.76], [-3.319, 7.346, 13.772], [3.183, 7.367, 13.773], [-0.449, 13.151, 13.782], [-0.066, 7.346, 13.783], [-5.126, 10.274, 13.784], [-1.535, 4.546, 13.783], [-3.651, 13.165, 13.787], [0.296, 1.642, 13.794], [1.734, 4.558, 13.793], [-0.219, 9.298, 15.292], [-3.455, 9.288, 15.307], [3.013, 9.3, 15.313], [-3.11, 3.532, 15.322], [-2.016, 12.159, 15.331], [0.137, 3.561, 15.334], [-5.246, 12.19, 15.333], [-6.696, 9.292, 15.338], [-4.905, 6.412, 15.34], [-3.802, 15.062, 15.341], [-1.66, 6.422, 15.36], [1.596, 6.435, 15.363], [-5.5, 14.034, 18.588], [-3.701, 11.155, 18.589], [-1.901, 8.277, 18.587], [-0.102, 5.395, 18.587], [-6.94, 11.155, 18.587], [-5.14, 8.276, 18.587], [-3.342, 5.395, 18.587], [-1.542, 2.516, 18.587], [-4.061, 16.914, 18.587], [-2.262, 14.034, 18.588], [-0.462, 11.154, 18.588], [1.338, 8.276, 18.587], [1.554, 4.423, 20.157], [-5.285, 10.181, 20.158], [-3.485, 7.301, 20.156], [-1.686, 4.422, 20.156], [0.114, 1.543, 20.157], [-6.724, 7.302, 20.156], [-0.606, 13.06, 20.157], [1.194, 10.181, 20.158], [2.993, 7.302, 20.157], [-3.845, 13.061, 20.158], [-2.046, 10.181, 20.158], [-0.246, 7.301, 20.156], [-5.501, 14.033, 21.728], [-3.701, 11.154, 21.727], [-1.901, 8.272, 21.726], [-0.102, 5.394, 21.726], [-6.94, 11.154, 21.726], [-5.139, 8.273, 21.725], [-3.341, 5.394, 21.726], [-1.541, 2.516, 21.726], [-4.06, 16.911, 21.726], [-2.261, 14.032, 21.727], [-0.461, 11.154, 21.726], [1.338, 8.273, 21.726], [-5.25, 12.212, 25.022], [-3.45, 9.321, 24.952], [-1.647, 6.413, 24.993], [0.152, 3.588, 25.038], [-6.687, 9.33, 24.95], [-4.902, 6.415, 24.986], [-3.093, 3.576, 25.033], [3.031, 9.33, 24.96], [-3.808, 15.08, 24.996], [-2.003, 12.211, 25.019], [-0.207, 9.318, 24.952], [1.571, 6.438, 25.006]]}, "structure_relaxed_in_r2scan": {"lattice_angstrom": [[4.319, 8.638, 0.0], [-8.638, 8.638, 0.0], [3.025, -3.549, 41.71]], "species": ["Ta", "Ta", "Ta", "Ta", "Ta", "Ta", "Ta", "Ta", "Ta", "Ta", "Ta", "Ta", "S", "S", "S", "S", "S", "S", "S", "S", "S", "S", "S", "S", "In", "In", "In", "In", "In", "In", "As", "As", "As", "As", "As", "As", "In", "In", "In", "In", "In", "In", "As", "As", "As", "As", "As", "As", "In", "In", "In", "In", "In", "In", "As", "As", "As", "As", "As", "As", "In", "In", "In", "In", "In", "In", "As", "As", "As", "As", "As", "As", "In", "In", "In", "In", "In", "In", "As", "As", "As", "As", "As", "As", "In", "In", "In", "In", "In", "In", "As", "As", "As", "As", "As", "As", "In", "In", "In", "In", "In", "In", "As", "As", "As", "As", "As", "As", "In", "In", "In", "In", "In", "In", "S", "S", "S", "S", "S", "S", "S", "S", "S", "S", "S", "S", "Ta", "Ta", "Ta", "Ta", "Ta", "Ta", "Ta", "Ta", "Ta", "Ta", "Ta", "Ta", "S", "S", "S", "S", "S", "S", "S", "S", "S", "S", "S", "S", "S", "S", "S", "S", "S", "S", "S", "S", "S", "S", "S", "S", "Ta", "Ta", "Ta", "Ta", "Ta", "Ta", "Ta", "Ta", "Ta", "Ta", "Ta", "Ta", "S", "S", "S", "S", "S", "S", "S", "S", "S", "S", "S", "S", "S", "S", "S", "S", "S", "S", "S", "S", "S", "S", "S", "S"], "cartesian_positions_angstrom": [[-6.334, 10.954, -15.216], [0.142, 10.975, -15.253], [-2.712, 5.155, -15.25], [-0.948, 2.354, -15.229], [-4.869, 13.797, -15.254], [-1.667, 13.799, -15.243], [1.936, 8.107, -15.197], [0.482, 5.187, -15.252], [-3.136, 10.985, -15.218], [-1.268, 8.095, -15.202], [-4.557, 8.116, -15.163], [-7.773, 8.096, -15.171], [-2.847, 7.076, -13.669], [-6.484, 12.902, -13.677], [-1.465, 10.032, -13.67], [1.79, 10.034, -13.647], [-6.132, 7.056, -13.635], [-1.069, 4.241, -13.647], [0.003, 12.866, -13.66], [-3.247, 12.874, -13.641], [-7.972, 10.005, -13.591], [-5.05, 15.704, -13.626], [-4.658, 10.002, -13.552], [0.39, 7.075, -13.587], [-6.388, 10.743, -11.667], [2.062, 6.524, -11.576], [1.414, 10.766, -11.184], [-1.347, 10.75, -11.177], [-5.719, 6.495, -11.149], [-2.956, 6.51, -11.153], [-6.476, 12.929, -10.106], [-2.111, 4.316, -9.962], [-2.204, 12.934, -9.964], [-6.479, 8.717, -9.945], [2.17, 8.57, -9.92], [-2.16, 8.637, -9.844], [0.038, 4.275, -8.449], [-4.352, 12.976, -8.451], [-4.318, 4.311, -8.394], [-8.624, 8.63, -8.405], [0.011, 8.533, -8.349], [-4.335, 8.735, -8.354], [0.001, 2.148, -6.887], [0.014, 6.389, -6.855], [0.008, 10.761, -6.883], [-4.326, 6.505, -6.887], [-4.33, 10.872, -6.851], [-4.321, 15.111, -6.891], [-6.478, 6.478, -5.344], [-6.478, 10.797, -5.344], [2.16, 6.478, -5.344], [-2.16, 2.16, -5.344], [-2.16, 6.478, -5.344], [-2.16, 10.797, -5.344], [-6.478, 8.638, -3.818], [-6.478, 12.957, -3.818], [2.16, 8.638, -3.818], [-2.16, 4.319, -3.818], [-2.16, 8.638, -3.818], [-2.16, 12.957, -3.818], [0.0, 12.957, -2.29], [-4.319, 8.638, -2.29], [-4.319, 12.957, -2.29], [-4.319, 17.276, -2.29], [0.0, 4.319, -2.29], [0.0, 8.638, -2.29], [-4.319, 6.478, -0.764], [-4.319, 10.797, -0.764], [-4.319, 15.116, -0.764], [0.0, 2.16, -0.764], [0.0, 6.478, -0.764], [0.0, 10.797, -0.764], [-2.16, 2.16, 0.764], [-2.16, 6.478, 0.764], [-2.16, 10.797, 0.764], [-2.16, 15.116, 0.764], [-6.478, 10.797, 0.764], [2.16, 6.478, 0.764], [-2.16, 4.319, 2.29], [-2.16, 8.638, 2.29], [-2.16, 12.957, 2.29], [-6.478, 8.638, 2.29], [-6.478, 12.957, 2.29], [2.16, 8.638, 2.29], [-4.319, 17.276, 3.818], [0.0, 4.319, 3.818], [0.0, 8.638, 3.818], [0.0, 12.957, 3.818], [-4.319, 8.638, 3.818], [-4.319, 12.957, 3.818], [0.0, 2.16, 5.344], [0.0, 6.478, 5.344], [0.0, 10.797, 5.344], [-4.319, 6.478, 5.344], [-4.319, 10.797, 5.344], [-4.319, 15.116, 5.344], [-2.158, 15.114, 6.882], [-6.479, 10.752, 6.884], [2.153, 6.481, 6.864], [2.161, 10.792, 6.876], [-2.154, 6.476, 6.864], [-2.16, 10.844, 6.886], [-2.158, 8.617, 8.388], [2.167, 8.592, 8.423], [2.158, 4.339, 8.388], [-2.153, 4.358, 8.42], [-6.476, 8.569, 8.47], [-2.167, 13.025, 8.484], [-0.008, 9.394, 9.659], [0.017, 3.539, 9.66], [-4.286, 9.392, 9.721], [-4.361, 12.178, 9.725], [0.024, 12.18, 9.739], [-0.014, 0.755, 9.776], [-4.898, 6.429, 12.209], [-3.811, 15.082, 12.207], [-2.022, 12.18, 12.209], [3.06, 9.288, 12.23], [-1.653, 6.428, 12.226], [-3.114, 3.567, 12.219], [1.595, 6.438, 12.228], [-6.703, 9.319, 12.233], [-0.21, 9.239, 12.25], [-3.481, 9.254, 12.254], [-5.254, 12.222, 12.246], [0.133, 3.598, 12.267], [-1.877, 10.294, 13.781], [1.375, 10.296, 13.781], [-6.542, 7.378, 13.798], [-3.309, 7.332, 13.82], [3.185, 7.372, 13.816], [-0.45, 13.169, 13.805], [-0.059, 7.33, 13.831], [-5.127, 10.294, 13.813], [-1.538, 4.55, 13.82], [-3.656, 13.188, 13.811], [0.296, 1.663, 13.823], [1.724, 4.566, 13.83], [-0.22, 9.297, 15.318], [-3.456, 9.293, 15.328], [3.012, 9.311, 15.34], [-3.118, 3.534, 15.345], [-2.023, 12.168, 15.352], [0.131, 3.565, 15.36], [-5.249, 12.2, 15.351], [-6.697, 9.305, 15.358], [-4.912, 6.42, 15.376], [-3.805, 15.075, 15.374], [-1.661, 6.423, 15.402], [1.601, 6.44, 15.402], [-5.497, 14.037, 18.593], [-3.698, 11.158, 18.593], [-1.899, 8.28, 18.592], [-0.099, 5.399, 18.592], [-6.937, 11.159, 18.593], [-5.138, 8.28, 18.592], [-3.339, 5.399, 18.592], [-1.539, 2.521, 18.591], [-4.058, 16.918, 18.591], [-2.259, 14.036, 18.593], [-0.46, 11.158, 18.592], [1.34, 8.281, 18.591], [1.549, 4.426, 20.158], [-5.289, 10.185, 20.158], [-3.489, 7.304, 20.154], [-1.69, 4.425, 20.156], [0.109, 1.548, 20.156], [-6.729, 7.304, 20.155], [-0.61, 13.062, 20.157], [1.19, 10.185, 20.156], [2.989, 7.305, 20.155], [-3.849, 13.063, 20.158], [-2.05, 10.185, 20.158], [-0.25, 7.304, 20.155], [-5.498, 14.039, 21.722], [-3.699, 11.159, 21.723], [-1.899, 8.278, 21.72], [-0.1, 5.4, 21.722], [-6.938, 11.159, 21.722], [-5.138, 8.278, 21.72], [-3.339, 5.4, 21.722], [-1.54, 2.522, 21.721], [-4.058, 16.917, 21.719], [-2.258, 14.039, 21.722], [-0.459, 11.159, 21.722], [1.34, 8.279, 21.719], [-5.249, 12.217, 24.955], [-3.458, 9.303, 24.924], [-1.673, 6.426, 24.962], [0.13, 3.578, 24.987], [-6.685, 9.317, 24.889], [-4.893, 6.434, 24.971], [-3.099, 3.569, 24.984], [3.021, 9.324, 24.9], [-3.81, 15.078, 24.939], [-2.012, 12.216, 24.979], [-0.215, 9.307, 24.892], [1.557, 6.437, 24.948]]}}, {"contact_face": "(0001)", "contact_strains_percent": [5.7, 1.7], "area_angstrom2": 93.3, "formula": "As40In45S72Ta36", "electron_barrier_eV": -0.27, "hole_barrier_eV": 0.52, "interface_energy_J_per_m2": 0.16, "k_mesh": [4, 2, 1], "largest_force_eV_per_angstrom": 0.102, "relaxation_settled": true, "thickest_mixed_layer_angstrom": 0.0, "contact_atoms": 108, "contact_atoms_over_3.6_angstrom_from_the_semiconductors": 96, "structure_from_the_learned_potential": {"lattice_angstrom": [[4.319, 4.319, 0.0], [-12.957, 8.638, 0.0], [1.759, -3.449, 50.544]], "species": ["S", "S", "S", "S", "S", "S", "S", "S", "S", "Ta", "Ta", "Ta", "Ta", "Ta", "Ta", "Ta", "Ta", "Ta", "S", "S", "S", "S", "S", "S", "S", "S", "S", "In", "In", "In", "In", "In", "As", "As", "As", "As", "As", "In", "In", "In", "In", "In", "As", "As", "As", "As", "As", "In", "In", "In", "In", "In", "As", "As", "As", "As", "As", "In", "In", "In", "In", "In", "As", "As", "As", "As", "As", "In", "In", "In", "In", "In", "As", "As", "As", "As", "As", "In", "In", "In", "In", "In", "As", "As", "As", "As", "As", "In", "In", "In", "In", "In", "As", "As", "As", "As", "As", "In", "In", "In", "In", "In", "As", "As", "As", "As", "As", "In", "In", "In", "In", "In", "S", "S", "S", "S", "S", "S", "S", "S", "S", "Ta", "Ta", "Ta", "Ta", "Ta", "Ta", "Ta", "Ta", "Ta", "S", "S", "S", "S", "S", "S", "S", "S", "S", "S", "S", "S", "S", "S", "S", "S", "S", "S", "Ta", "Ta", "Ta", "Ta", "Ta", "Ta", "Ta", "Ta", "Ta", "S", "S", "S", "S", "S", "S", "S", "S", "S", "S", "S", "S", "S", "S", "S", "S", "S", "S", "Ta", "Ta", "Ta", "Ta", "Ta", "Ta", "Ta", "Ta", "Ta", "S", "S", "S", "S", "S", "S", "S", "S", "S"], "cartesian_positions_angstrom": [[-4.826, 9.193, -16.756], [-8.184, 8.237, -16.755], [-0.021, 4.419, -16.733], [-7.218, 11.615, -16.693], [-5.78, 5.828, -16.681], [-0.96, 1.06, -16.686], [-10.56, 10.67, -16.68], [-3.378, 3.46, -16.677], [-2.395, 6.809, -16.668], [-6.738, 9.637, -15.245], [-7.753, 6.325, -15.232], [1.406, 5.83, -15.233], [-4.358, 7.305, -15.225], [-10.058, 8.717, -15.216], [0.451, 2.538, -15.203], [-1.906, 4.856, -15.187], [-9.137, 12.094, -15.187], [-5.29, 3.912, -15.161], [-7.166, 11.574, -13.726], [-5.821, 5.891, -13.717], [-10.574, 10.656, -13.704], [-2.419, 6.788, -13.698], [-4.83, 9.2, -13.693], [-8.171, 8.246, -13.688], [-0.97, 1.126, -13.668], [0.008, 4.43, -13.653], [-3.337, 3.406, -13.643], [-2.17, 2.144, -11.555], [-7.263, 10.833, -11.25], [-10.062, 10.733, -11.214], [-2.91, 6.512, -11.202], [-5.703, 6.416, -11.205], [-6.473, 8.634, -10.004], [2.108, 4.325, -10.01], [-2.105, 4.286, -10.004], [-10.817, 8.625, -9.878], [-2.143, 8.618, -9.865], [-8.61, 8.579, -8.401], [-4.348, 8.69, -8.392], [-0.048, 0.063, -8.39], [-4.266, 4.245, -8.385], [-0.002, 4.31, -8.411], [-0.005, 2.188, -6.863], [-8.638, 6.477, -6.837], [-8.644, 10.801, -6.916], [0.008, 6.434, -6.862], [-4.312, 6.466, -6.914], [-6.478, 10.797, -5.344], [-2.16, 6.478, -5.344], [-6.478, 6.478, -5.344], [2.16, 2.16, -5.344], [-2.16, 2.16, -5.344], [-10.797, 8.638, -3.818], [-6.478, 4.319, -3.818], [-6.478, 8.638, -3.818], [2.16, 4.319, -3.818], [-2.16, 4.319, -3.818], [-4.319, 8.638, -2.29], [0.0, 4.319, -2.29], [-4.319, 4.319, -2.29], [-8.638, 8.638, -2.29], [0.0, 0.0, -2.29], [-8.638, 6.478, -0.764], [0.0, 6.478, -0.764], [-4.319, 6.478, -0.764], [-8.638, 10.797, -0.764], [0.0, 2.16, -0.764], [-2.16, 6.478, 0.764], [2.16, 2.16, 0.764], [-2.16, 2.16, 0.764], [-6.478, 6.478, 0.764], [-6.478, 10.797, 0.764], [-6.478, 4.319, 2.29], [2.16, 4.319, 2.29], [-2.16, 4.319, 2.29], [-6.478, 8.638, 2.29], [-10.797, 8.638, 2.29], [0.0, 4.319, 3.818], [-8.638, 8.638, 3.818], [0.0, 0.0, 3.818], [-4.319, 4.319, 3.818], [-4.319, 8.638, 3.818], [0.0, 6.478, 5.344], [-8.638, 10.797, 5.344], [0.0, 2.16, 5.344], [-4.319, 6.478, 5.344], [-8.638, 6.478, 5.344], [2.153, 2.21, 6.865], [-6.482, 6.514, 6.869], [-6.474, 10.759, 6.864], [-2.159, 2.132, 6.868], [-2.16, 6.482, 6.837], [-10.805, 8.643, 8.324], [-6.442, 4.319, 8.362], [-2.197, 4.324, 8.362], [-6.472, 8.634, 8.464], [2.149, 4.334, 8.466], [-4.231, 8.593, 9.907], [-0.092, 4.378, 9.911], [-8.725, 8.68, 9.906], [-12.88, 8.62, 9.916], [-4.319, 4.333, 9.91], [-8.627, 6.475, 11.378], [0.002, 2.19, 11.394], [-0.019, 6.546, 11.518], [-4.297, 6.428, 11.518], [-8.65, 10.806, 11.522], [-6.427, 10.03, 12.706], [-6.52, 7.242, 12.711], [-2.109, 1.438, 12.719], [2.108, 2.965, 12.76], [-2.153, 6.509, 13.068], [-3.428, 7.668, 15.156], [-4.457, 4.32, 15.165], [-1.152, 5.303, 15.182], [-8.272, 12.501, 15.198], [-9.225, 9.16, 15.203], [-6.81, 6.75, 15.207], [-2.04, 1.95, 15.217], [-5.913, 10.154, 15.229], [1.36, 2.861, 15.236], [-3.934, 9.621, 16.674], [-4.88, 6.235, 16.7], [0.841, 4.83, 16.7], [-2.565, 3.88, 16.716], [-0.101, 1.429, 16.728], [-7.329, 8.689, 16.736], [-10.668, 7.766, 16.744], [-1.534, 7.244, 16.747], [-9.66, 11.068, 16.756], [-6.834, 6.726, 18.182], [-3.485, 7.708, 18.192], [-5.853, 10.109, 18.194], [-2.057, 1.932, 18.196], [-1.085, 5.288, 18.199], [1.318, 2.909, 18.206], [-4.444, 4.35, 18.249], [-9.218, 9.154, 18.269], [-8.262, 12.512, 18.269], [-3.044, 5.746, 21.415], [0.314, 6.705, 21.415], [-5.445, 8.146, 21.415], [-6.405, 4.786, 21.415], [-7.842, 10.546, 21.419], [-8.803, 7.186, 21.417], [2.714, 4.306, 21.418], [-11.202, 9.586, 21.419], [-0.645, 3.346, 21.416], [-4.971, 6.221, 22.931], [-1.611, 7.181, 22.931], [-7.37, 8.62, 22.933], [-4.011, 9.58, 22.932], [-9.769, 11.02, 22.934], [-10.728, 7.661, 22.934], [0.788, 4.781, 22.932], [-0.172, 1.422, 22.933], [-2.571, 3.821, 22.931], [-3.044, 5.75, 24.446], [0.315, 6.71, 24.446], [-5.443, 8.149, 24.447], [-6.403, 4.79, 24.446], [-7.842, 10.548, 24.449], [-8.802, 7.189, 24.448], [2.714, 4.311, 24.448], [-11.202, 9.589, 24.449], [-0.645, 3.351, 24.447], [-4.446, 4.358, 27.61], [-1.086, 5.318, 27.611], [-6.846, 6.759, 27.611], [-3.487, 7.718, 27.61], [-9.245, 9.158, 27.613], [-5.886, 10.118, 27.612], [1.313, 2.919, 27.613], [-8.285, 12.517, 27.614], [-2.046, 1.959, 27.612], [-4.918, 6.286, 29.126], [-1.559, 7.245, 29.126], [-7.317, 8.686, 29.128], [-3.958, 9.646, 29.127], [-9.717, 11.085, 29.13], [-10.676, 7.726, 29.13], [0.841, 4.847, 29.129], [-0.119, 1.488, 29.13], [-2.518, 3.887, 29.127], [-4.446, 4.358, 30.642], [-1.086, 5.319, 30.643], [-6.844, 6.759, 30.643], [-3.486, 7.718, 30.641], [-9.243, 9.158, 30.645], [-5.884, 10.118, 30.645], [1.313, 2.921, 30.645], [-8.284, 12.518, 30.646], [-2.046, 1.961, 30.645]]}, "structure_relaxed_in_r2scan": {"lattice_angstrom": [[4.319, 4.319, 0.0], [-12.957, 8.638, 0.0], [1.77, -3.423, 50.573]], "species": ["S", "S", "S", "S", "S", "S", "S", "S", "S", "Ta", "Ta", "Ta", "Ta", "Ta", "Ta", "Ta", "Ta", "Ta", "S", "S", "S", "S", "S", "S", "S", "S", "S", "In", "In", "In", "In", "In", "As", "As", "As", "As", "As", "In", "In", "In", "In", "In", "As", "As", "As", "As", "As", "In", "In", "In", "In", "In", "As", "As", "As", "As", "As", "In", "In", "In", "In", "In", "As", "As", "As", "As", "As", "In", "In", "In", "In", "In", "As", "As", "As", "As", "As", "In", "In", "In", "In", "In", "As", "As", "As", "As", "As", "In", "In", "In", "In", "In", "As", "As", "As", "As", "As", "In", "In", "In", "In", "In", "As", "As", "As", "As", "As", "In", "In", "In", "In", "In", "S", "S", "S", "S", "S", "S", "S", "S", "S", "Ta", "Ta", "Ta", "Ta", "Ta", "Ta", "Ta", "Ta", "Ta", "S", "S", "S", "S", "S", "S", "S", "S", "S", "S", "S", "S", "S", "S", "S", "S", "S", "S", "Ta", "Ta", "Ta", "Ta", "Ta", "Ta", "Ta", "Ta", "Ta", "S", "S", "S", "S", "S", "S", "S", "S", "S", "S", "S", "S", "S", "S", "S", "S", "S", "S", "Ta", "Ta", "Ta", "Ta", "Ta", "Ta", "Ta", "Ta", "Ta", "S", "S", "S", "S", "S", "S", "S", "S", "S"], "cartesian_positions_angstrom": [[-4.81, 9.186, -16.757], [-8.175, 8.249, -16.756], [-0.004, 4.426, -16.705], [-7.227, 11.6, -16.673], [-5.777, 5.815, -16.666], [-0.964, 1.068, -16.638], [-10.552, 10.658, -16.649], [-3.361, 3.436, -16.638], [-2.397, 6.789, -16.649], [-6.715, 9.623, -15.252], [-7.761, 6.331, -15.257], [1.412, 5.819, -15.188], [-4.366, 7.316, -15.238], [-10.051, 8.682, -15.234], [0.462, 2.551, -15.205], [-1.89, 4.85, -15.186], [-9.139, 12.101, -15.189], [-5.29, 3.897, -15.191], [-7.165, 11.557, -13.728], [-5.841, 5.875, -13.736], [-10.57, 10.631, -13.71], [-2.425, 6.786, -13.704], [-4.817, 9.195, -13.697], [-8.166, 8.238, -13.699], [-0.932, 1.115, -13.641], [-0.002, 4.412, -13.629], [-3.356, 3.44, -13.629], [-2.19, 2.167, -11.56], [-7.294, 10.84, -11.223], [-10.065, 10.743, -11.197], [-2.914, 6.523, -11.189], [-5.685, 6.433, -11.21], [-6.483, 8.641, -9.99], [2.097, 4.344, -10.007], [-2.107, 4.295, -9.99], [-10.827, 8.628, -9.872], [-2.131, 8.637, -9.867], [-8.619, 8.587, -8.407], [-4.343, 8.7, -8.41], [-0.055, 0.072, -8.399], [-4.269, 4.256, -8.388], [0.002, 4.32, -8.408], [-0.006, 2.192, -6.856], [-8.638, 6.482, -6.836], [-8.649, 10.807, -6.906], [0.005, 6.448, -6.855], [-4.31, 6.48, -6.904], [-6.478, 10.797, -5.344], [-2.16, 6.478, -5.344], [-6.478, 6.478, -5.344], [2.16, 2.16, -5.344], [-2.16, 2.16, -5.344], [-10.797, 8.638, -3.818], [-6.478, 4.319, -3.818], [-6.478, 8.638, -3.818], [2.16, 4.319, -3.818], [-2.16, 4.319, -3.818], [-4.319, 8.638, -2.29], [0.0, 4.319, -2.29], [-4.319, 4.319, -2.29], [-8.638, 8.638, -2.29], [0.0, 0.0, -2.29], [-8.638, 6.478, -0.764], [0.0, 6.478, -0.764], [-4.319, 6.478, -0.764], [-8.638, 10.797, -0.764], [0.0, 2.16, -0.764], [-2.16, 6.478, 0.764], [2.16, 2.16, 0.764], [-2.16, 2.16, 0.764], [-6.478, 6.478, 0.764], [-6.478, 10.797, 0.764], [-6.478, 4.319, 2.29], [2.16, 4.319, 2.29], [-2.16, 4.319, 2.29], [-6.478, 8.638, 2.29], [-10.797, 8.638, 2.29], [0.0, 4.319, 3.818], [-8.638, 8.638, 3.818], [0.0, 0.0, 3.818], [-4.319, 4.319, 3.818], [-4.319, 8.638, 3.818], [0.0, 6.478, 5.344], [-8.638, 10.797, 5.344], [0.0, 2.16, 5.344], [-4.319, 6.478, 5.344], [-8.638, 6.478, 5.344], [2.152, 2.206, 6.879], [-6.484, 6.512, 6.876], [-6.472, 10.758, 6.877], [-2.156, 2.129, 6.877], [-2.16, 6.48, 6.847], [-10.805, 8.641, 8.33], [-6.451, 4.32, 8.359], [-2.196, 4.323, 8.361], [-6.484, 8.628, 8.459], [2.146, 4.337, 8.464], [-4.241, 8.586, 9.914], [-0.097, 4.378, 9.928], [-8.729, 8.664, 9.932], [-12.885, 8.619, 9.932], [-4.323, 4.319, 9.912], [-8.643, 6.45, 11.386], [0.005, 2.19, 11.395], [-0.033, 6.551, 11.523], [-4.299, 6.42, 11.508], [-8.648, 10.803, 11.513], [-6.439, 10.001, 12.725], [-6.528, 7.233, 12.705], [-2.115, 1.433, 12.713], [2.11, 2.984, 12.744], [-2.173, 6.517, 13.079], [-3.468, 7.681, 15.141], [-4.435, 4.328, 15.143], [-1.134, 5.262, 15.158], [-8.261, 12.489, 15.208], [-9.214, 9.145, 15.214], [-6.814, 6.755, 15.22], [-2.015, 1.947, 15.225], [-5.896, 10.174, 15.251], [1.371, 2.857, 15.242], [-3.92, 9.605, 16.705], [-4.882, 6.213, 16.7], [0.845, 4.83, 16.706], [-2.572, 3.877, 16.721], [-0.072, 1.407, 16.747], [-7.326, 8.702, 16.753], [-10.678, 7.782, 16.77], [-1.531, 7.241, 16.702], [-9.657, 11.044, 16.766], [-6.82, 6.729, 18.161], [-3.462, 7.684, 18.152], [-5.837, 10.113, 18.182], [-2.044, 1.931, 18.165], [-1.088, 5.294, 18.152], [1.327, 2.917, 18.185], [-4.449, 4.329, 18.22], [-9.206, 9.138, 18.27], [-8.272, 12.497, 18.271], [-3.039, 5.752, 21.398], [0.32, 6.71, 21.399], [-5.44, 8.151, 21.401], [-6.401, 4.792, 21.399], [-7.836, 10.552, 21.406], [-8.798, 7.191, 21.404], [2.719, 4.312, 21.404], [-11.196, 9.593, 21.406], [-0.64, 3.351, 21.401], [-4.972, 6.223, 22.913], [-1.612, 7.184, 22.913], [-7.372, 8.625, 22.918], [-4.013, 9.584, 22.917], [-9.769, 11.023, 22.919], [-10.729, 7.666, 22.92], [0.786, 4.785, 22.916], [-0.173, 1.425, 22.918], [-2.574, 3.825, 22.913], [-3.04, 5.753, 24.423], [0.319, 6.713, 24.424], [-5.439, 8.15, 24.425], [-6.399, 4.793, 24.424], [-7.838, 10.552, 24.43], [-8.798, 7.192, 24.428], [2.718, 4.314, 24.428], [-11.198, 9.594, 24.43], [-0.642, 3.354, 24.425], [-4.442, 4.354, 27.639], [-1.082, 5.314, 27.641], [-6.843, 6.755, 27.641], [-3.484, 7.714, 27.639], [-9.242, 9.154, 27.645], [-5.882, 10.116, 27.644], [1.317, 2.915, 27.644], [-8.282, 12.513, 27.646], [-2.041, 1.955, 27.643], [-4.91, 6.282, 29.149], [-1.552, 7.243, 29.149], [-7.308, 8.683, 29.152], [-3.95, 9.641, 29.151], [-9.709, 11.082, 29.155], [-10.668, 7.724, 29.156], [0.85, 4.843, 29.152], [-0.11, 1.484, 29.155], [-2.51, 3.884, 29.15], [-4.444, 4.354, 30.663], [-1.083, 5.316, 30.665], [-6.842, 6.756, 30.665], [-3.485, 7.714, 30.663], [-9.24, 9.155, 30.67], [-5.881, 10.116, 30.668], [1.315, 2.918, 30.669], [-8.282, 12.514, 30.671], [-2.043, 1.958, 30.668]]}}], "notes_on_the_results": {"notes": ["at electron barriers under 0.11 eV the Fermi level is inside r²SCAN's own conduction band, whose electrons may hold the barrier up", "the search could add or remove atoms at the chemical potentials given, as if from a reservoir, and the interface energy includes what that gained; had the two crystals been their only source, with pure elements left over, the same cells would give 0.33 J/m², or less if those elements reacted in turn"]}, "run_times": ["structure search with the learned potential PET-MAD, 2 runs (193 to 198 atoms): 914 to 1,067 s each on 16 vCPUs (AMD EPYC).", "r²SCAN relaxation in our DFT code, 2 runs (193 to 198 atoms): 406 to 410 s each on 60 vCPUs (AMD EPYC).", "r²SCAN single point in our DFT code (198 atoms): 304 s on 60 vCPUs (AMD EPYC).", "r²SCAN single point in our DFT code (193 atoms): 130 s on 60 vCPUs (AMD EPYC)."]}